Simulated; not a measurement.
{"formula": "Sr2NiIrO6", "space_group": "P1", "property": "dielectric response", "method": {"name": "r²SCAN+U (U = 2.4 eV on Ni) finite displacements for the vibrations and the Born charges, by forces and Berry phases, and PBEsol+U (U = 2.5 eV on Ir and 6.2 eV on Ni) perturbation theory for the electronic permittivity, at 0 K, in its magnetic order", "program": "dft", "known_error": "In our tests on magnetic insulators, nearly all with a U, PBEsol's electronic permittivity on its own structures was typically 17% above the measured one (17 crystals, whose mean errors ran from 5 to 40%), and in CrN, where it stood in as it does here, both permittivities were about 35% above those of one measured film, but no tested crystal had a moment on a 4d or 5d metal."}, "notes": ["The indices and the reflectance, at normal incidence, hold well below the gap and above the vibrations, and the polarisability is by Clausius and Mossotti's relation. A single permittivity is a mean over directions, and the single index and the reflectance follow from the mean electronic permittivity. The principal indices are listed lowest first, and the birefringence is their spread.", "Tensors have x along a and y in the plane of a and b, and a Born tensor is that of the atom at its site's listed position, with a row for each direction of the field. An element's sites are numbered in the structure's order.", "The listed frequencies are harmonic, at Γ and transverse, with each degenerate set given once. Stability away from Γ wasn't calculated.", "The static permittivity is for a cell that keeps its shape, so it leaves out any part from a piezoelectric strain.", "The values leave out spin–orbit coupling.", "The remaining notes are on the crystal's structure and ground state.", "The crystal's structure is within 0.1 Å of space group C2/m.", "With spin–orbit coupling a gap in r²SCAN+U is usually too narrow, so it needn't be nearer the real one than the gap without.", "The magnetic orders were compared without spin–orbit coupling, which is strong on Ir, and can change which is lowest.", "r²SCAN+U can choose the wrong magnetic order, or give one to a crystal that really has none."], "caution": "Some of these results are doubtful; see the notes after them.", "structure": {"cell": {"a": 5.537, "b": 5.543, "c": 5.554, "alpha": 60.86, "beta": 60.31, "gamma": 60.15}, "sites": [["Sr", "1a", 0, 0, 0], ["Sr", "1a", 0.4992, 0.506, 0.4954], ["Ni", "1a", 0.7492, 0.7511, 0.7495], ["Ir", "1a", 0.2497, 0.2521, 0.2484], ["O", "1a", 0.0096, 0.4417, 0.5451], ["O", "1a", 0.0411, 0.9766, 0.4595], ["O", "1a", 0.464, 0.5241, 0.0306], ["O", "1a", 0.4888, 0.0704, 0.9456], ["O", "1a", 0.5244, 0.9859, 0.4587], ["O", "1a", 0.9676, 0.5239, 0.0448]], "relaxed_in": "r²SCAN+U (U = 2.4 eV on Ni)", "starting_structure": "a calculated one from the Materials Project"}, "values": {"static_permittivity": 21.0, "electronic_permittivity": 8.68, "ionic_permittivity": 12.3, "refractive_index": 2.95, "principal_refractive_indices": [2.805, 2.856, 3.166], "birefringence": 0.361, "reflectance_below_the_gap": 0.243, "electronic_polarisability_Å3_per_formula_unit": 20.9, "static_permittivity_tensor": [[24.2, 0.8, 0.7], [0.8, 20.4, 0.9], [0.7, 0.9, 18.5]], "electronic_permittivity_tensor": [[9.54, 0.63, 0.53], [0.63, 8.24, 0.38], [0.53, 0.38, 8.27]], "born_charges_e": [{"site": "Sr1", "mean": 2.56, "tensor": [[2.55, 0.01, 0], [0, 2.54, 0.07], [0.02, -0.17, 2.57]]}, {"site": "Sr2", "mean": 2.55, "tensor": [[2.54, -0.01, -0.03], [-0.01, 2.54, 0.05], [-0.01, -0.16, 2.57]]}, {"site": "Ni", "mean": 2.96, "tensor": [[2.9, -0.02, -0.01], [-0.03, 2.97, -0.22], [-0.04, 0.15, 3.02]]}, {"site": "Ir", "mean": 6.64, "tensor": [[6.66, 0.02, -0.01], [0.02, 6.67, 0.26], [0.03, -0.27, 6.6]]}, {"site": "O1", "mean": -2.42, "tensor": [[-1.55, -0.02, -0.02], [-0.02, -2.76, -1.36], [0.01, -1.06, -2.94]]}, {"site": "O2", "mean": -2.49, "tensor": [[-2.86, -0.97, 0.84], [-0.83, -2.35, 0.67], [0.82, 0.64, -2.26]]}, {"site": "O3", "mean": -2.41, "tensor": [[-2.8, -1.01, 0.83], [-0.78, -2.23, 0.62], [0.87, 0.71, -2.19]]}, {"site": "O4", "mean": -2.49, "tensor": [[-1.64, 0.01, -0.02], [-0.01, -2.84, -1.29], [-0.02, -1.18, -3.01]]}, {"site": "O5", "mean": -2.39, "tensor": [[-2.81, 0.99, -0.74], [0.77, -2.22, 0.54], [-0.88, 0.69, -2.15]]}, {"site": "O6", "mean": -2.51, "tensor": [[-3.0, 1.0, -0.83], [0.88, -2.33, 0.66], [-0.8, 0.64, -2.21]]}], "infrared_active_frequencies_cm-1": [69, 71, 131, 135, 138, 143, 147, 156, 197, 224, 233, 241, 256, 286, 314, 319, 338, 362, 378, 389, 408, 588, 590, 612, 622, 629, 758], "permittivity_that_each_adds": [0.23, 0.17, 1.77, 0.73, 0.5, 0.24, 0.08, 0.66, 0.01, 1.01, 0.93, 0.72, 0.0, 0.01, 0.24, 1.02, 1.1, 0.96, 0.06, 0.0, 0.01, 0.03, 0.02, 0.66, 0.61, 0.56, 0.0], "other_optical_frequencies_cm-1": [], "highest_polar_longitudinal_frequency_cm-1": 758}, "ground_state": {"method": "r²SCAN+U", "program": "dft", "energy_above_hull_meV_per_atom": 0, "magnetic_order": "antiferromagnetic"}, "notes_on_the_results": {"notes": ["Perturbation theory here doesn't take r²SCAN with spin, so the electronic permittivity is PBEsol+U's, on the same structure. HSE06 gave no electronic permittivity. The response to a field didn't converge with the k-points of our usual mesh, and no finer one was run. So PBEsol stood in for HSE06, with a U of 2.5 eV on Ir and 6.2 eV on Ni. In our tests PBEsol+U's value was 8 to 34% above HSE06's in seven magnets, and 81% in one with a narrow gap, so it doesn't compare well with another crystal's in HSE06.", "Of the 12.3 that the ions add to the mean permittivity, 1.77 comes from the vibration at 131 cm⁻¹ (kinetic energy 68% Sr, 19% Ir and 10% O), 1.10 from that at 338 cm⁻¹ (73% O and 24% Ir) and 1.02 from that at 319 cm⁻¹ (70% O and 28% Ir). The lowest vibration that adds 0.1 or more is at 69 cm⁻¹ (96% O), and adds 0.23. The polar vibrations' mean frequency, weighted by what each adds and taken over inverse squares, is 181 cm⁻¹.", "The lowest optical vibration's kinetic energy is 96% O, and the highest one's 100% O.", "With so narrow a gap the electronic permittivity can be far off.", "For comparison, the crystal was relaxed again and calculated wholly in PBEsol, with a U of 2.5 eV on Ir and 6.2 eV on Ni. Its volume there is 0.9% smaller. That gives a mean electronic permittivity of 8.77 and a static one of 21.5, with the lowest vibration at 76 cm⁻¹. That relaxation, and any run in PBEsol with phonons or Berry phases, count in this record's times, but not in its values.", "The remaining notes are on the crystal's structure and ground state.", "The crystal's relaxation began in space group I4/m with 10 atoms in the primitive cell, and didn't keep that symmetry.", "The crystal has moments on Ir, which has no U, and in our tests on such compounds the gap in r²SCAN+U was typically a third of HSE06's."]}, "run_times": {"this_property": ["r²SCAN+U finite-difference Γ-point phonons with their ground state (20 atoms, 108 k-points, spin-polarised): 87 min on 16 vCPUs (AMD EPYC).", "r²SCAN+U single point with Berry-phase polarisation, 121 runs (20 atoms, 196 k-points, spin-polarised): 2.3 to 3.8 min each on 16 vCPUs (AMD EPYC), summing to 6.6 h.", "HSE06 single point (20 atoms, 32 k-points, spin-polarised): 4.0 min on 16 vCPUs (AMD EPYC).", "HSE06 DFPT permittivity and Born charges with their ground state (20 atoms, 32 k-points, spin-polarised): 36 min on 32 vCPUs (AMD EPYC).", "PBEsol+U single point (20 atoms, 32 k-points, spin-polarised): 46 s on 4 vCPUs (AMD EPYC).", "PBEsol+U single point, 3 runs (20 atoms, spin-polarised): from 61 s to 99 s (both of those: 168 k-points) on 16 vCPUs, summing to 3.7 min.", "PBEsol+U single point with band energies, 4 runs (20 atoms, 168 k-points, spin-polarised): from 91 s (bands at 68 k-points) to 2.5 min (bands at 284 k-points) on 16 vCPUs (AMD EPYC), summing to 7.9 min.", "PBEsol+U DFPT permittivity and Born charges with their ground state (20 atoms, 168 k-points, 384-point k-mesh for the field's response in a reduced basis, spin-polarised): 9.9 min on 32 vCPUs (AMD EPYC).", "PBEsol+U relaxation (20 atoms, 90 k-points, spin-polarised, 7 steps): 4.2 min on 16 vCPUs (Intel Xeon).", "PBEsol+U DFPT Γ-point phonons, permittivity and Born charges with their ground state (20 atoms, 168 k-points, 384-point k-mesh for the field's response in a reduced basis, spin-polarised): 1.7 h on 32 vCPUs (AMD EPYC).", "Together these used 215 vCPU-hours."]}}